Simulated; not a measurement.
{"formula": "Na3PuS4", "space_group": "P2/c", "property": "magnetic ordering temperature, exchange couplings and magnons", "method": {"name": "r²SCAN linear response, with a classical Monte Carlo", "program": "The DFT code and UppASD 6.0.2", "known_error": "Our tests had too few crystals with such spins to give its error."}, "notes": ["These values belong to the calculated collinear order, which may well not be the real one, and another order would have others.", "The spins are turned slightly, with all the electrons free to relax, and the energy is mapped on E = −Σ J e·e over pairs of unit vectors, so a positive J favours parallel spins.", "The response is on a k-mesh of 48 points, with 652 empty bands and a smearing of 0.1 eV.", "The Curie–Weiss temperature is much rougher than an ordering temperature, and can have the wrong sign where couplings compete.", "With the same couplings, quantum spins S would have mean-field and Curie–Weiss temperatures (S + 1)/S times as large as these classical ones.", "An element's sites are numbered as they come in the structure.", "The remaining notes are on the crystal's structure and ground state.", "A partly filled 5f shell has several states in r²SCAN, and a calculation can end in one that is up to 0.1 eV per atom above the lowest, with another gap and another ranking of the magnetic orders.", "r²SCAN puts the filled 5f levels of plutonium too high and the empty ones too low, so the real gap may be much wider than r²SCAN's.", "r²SCAN can choose the wrong magnetic order, or give one to a crystal that really has none."], "caution": "Some of these results are doubtful; see the notes after them.", "structure": {"cell": {"a": 6.974, "b": 8.017, "c": 6.915, "beta": 110.32}, "sites": [["Na", "2e", 0, 0.1137, 0.25], ["Na", "2e", 0, 0.6303, 0.25], ["Na", "2f", 0.5, 0.8794, 0.25], ["Pu", "2f", 0.5, 0.3698, 0.25], ["S", "4g", 0.2632, 0.1468, 0.0269], ["S", "4g", 0.2803, 0.3939, 0.4989]], "relaxed_in": "r²SCAN", "starting_structure": "a calculated one from the Alexandria database"}, "values": {"curie_temperature_K": null}, "ground_state": {"method": "r²SCAN", "program": "dft", "energy_above_hull_meV_per_atom": 72, "magnetic_order": "ferromagnetic", "kind_of_order_is_decided_in_this_method": false}, "notes_on_the_results": {"notes": ["Because of the f moments of Pu, none of the figures below is given as a value.", "In this calculation it has a gap of only 0.07 eV. That is judged on a k-mesh, between whose points so narrow a gap may close. Its spins are Pu 3.00 μB, with what they induce around them. The moments on S1 (0.18 μB) and S2 (0.19 μB) count as induced, and not as spins. Its k-mesh is coarser than usual, since the response on the usual one is too large for what a run is given here, so the couplings are less well converged. Spin–orbit coupling is left out, and the functional describes the f moments of Pu badly, so what follows may be far from the truth.", "The chief couplings in meV, each with the first atom's number of such neighbours: Pu–Pu +73.1 (2 at 4.04 Å), +0.49 (2 at 6.86 Å), +0.34 (2 at 6.94 Å), +1.0 (2 at 8.02 Å).", "All of one atom's couplings add up to: Pu +149 meV. The model fades them out between 7 and 14 Å, and each sum is of the faded ones, though the chief couplings are given whole.", "In the model this order is stable against every small turn, so no spiral, canting or other order lies lower.", "In a classical Monte Carlo (UppASD) it orders at 112 K, against 577 K in mean field. In one direction its order has next to no stiffness, since its layers or chains are hardly coupled or since couplings cancel, and a lone layer or chain of such spins never quite orders. So the Monte Carlo's figure is only an estimate: the temperature at which the order spreads across the finite sample that was simulated, or across one of its layers. Whether and where the real crystal orders would depend on its anisotropy and on quantum fluctuations, which are left out. The Curie–Weiss temperature is +577 K for these classical spins.", "Magnons, by UppASD's linear spin-wave theory without anisotropy: their band is 198 meV wide, and the stiffness D of ħω = Dq² is 65 meV Å², the geometric mean of three principal values that run from 7.3 to 570. That is an exchange stiffness A of 0.43 pJ/m.", "The remaining notes are on the crystal's structure and ground state.", "The ground state's moments on plutonium are the spins alone, without the orbital moments that spin–orbit coupling brings. The real moments on plutonium, and their order, may be quite different, or they may vanish.", "The magnetic order is undecided, since an order that lay near or below parallel spins in rougher runs has no final run on this structure."]}, "run_times": {"this_property": ["r²SCAN single point (64 atoms, 12 k-points, spin-polarised, light settings): 3.9 min on 16 vCPUs (Intel Xeon).", "r²SCAN single point with exchange couplings, out of memory (64 atoms, 72 k-points, spin-polarised): 22 s on 16 vCPUs (Intel Xeon).", "r²SCAN single point with exchange couplings (64 atoms, 48 k-points, spin-polarised): 3.2 h on 32 vCPUs (Intel Xeon).", "UppASD, classical Heisenberg Monte Carlo temperature scan with the model's ground state and spin waves (8 spins and 248 couplings per cell, supercells of some thousands of spins): 23 s on 16 vCPUs (AMD EPYC).", "Together these used 102 vCPU-hours."]}}